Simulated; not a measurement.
{"material": "amorphous Hf₅₆Zr₃₀La₉Si₅ oxide", "family": "amorphous high-κ oxides", "design": {"base": "Hf", "second": "La", "second_percent": 9, "third": "Zr", "third_percent": 30, "fourth": "Si", "fourth_percent": 5, "nitrogen": 0}, "nominal_atomic_percent": {"Hf": 18.95, "La": 3.05, "O": 66.16, "Si": 1.69, "Zr": 10.15}, "method": "One cell of this glass, which learned potentials quenched from the melt and DFT then relaxed. One cell's values scatter about the glass's. Springs kept the hot anions from pairing. So fast a quench leaves more disorder than a real glass has, and the composition may really crystallise or unmix. VASP then calculated the cells in r²SCAN+rVV10 at one k-point, without spin. A cell counts as relaxed if no force is over 0.15 eV/Å. A learned potential proposes how the ions follow a strain or a field, and directions in which it slides are pinned. That can leave one cell's modulus a fifth too high. The moduli are Voigt's averages, an upper bound. Neighbours are counted within 1.32 times the cation's usual distance to its three nearest anions, and their means are over the cations. The mean bond length averages each kind of bond's median. The formation energy is from the elements' crystals and molecules, whose runs had their own cutoff and k-meshes, with no correction. The electrons' responses are plain r²SCAN's. The spectrum is of independent electrons on a finer mesh, with the empty bands raised by HSE06's shift. Tauc's line is fitted where α is 30,000 to 200,000 per cm, and no gap is given where it ends well below the cells' lowest transitions. The index is at 633 nm, from ε∞ in a finite field, with that spectrum's dispersion.", "check_against_measurements": {"summary": "Against measurements on dense films and bulk glasses of oxides and oxynitrides, this method's mean error, and its root-mean-square error in a change, were: density 1% low and 5% (45 cases); Young's modulus 18% low and 21% (29 cases); index 1% high and 3% (34 cases); dielectric constant κ 3% low and 37% (76 cases); Tauc gap 13% low and 23% (31 cases, and 1 with no value). Over amorphous materials of all sorts, they were 1% high and 2% for 50 bond lengths, and 1% high and 13% for 53 coordination numbers. No formation energy or thermal conductivity was compared.", "properties": {"density": {"bar": "met", "least_change_taken_as_resolved": "12%"}, "Young's modulus": {"bar": "missed, with an error in a change of 21% (23% among films), against a bar of 11% and 64% for predicting no change", "least_change_taken_as_resolved": "26%"}, "refractive index": {"bar": "missed, with an error in a change of 4.1% among films, against a bar of 3.5% and 19% for predicting no change", "least_change_taken_as_resolved": "7%"}, "dielectric constant κ": {"bar": "missed, with an error in a change of 37% (45% among films), against a bar of 15% and 90% for predicting no change", "least_change_taken_as_resolved": "57%"}, "Tauc gap": {"bar": "missed, with an error in a change of 23%, against a bar of 9% and 39% for predicting no change", "least_change_taken_as_resolved": "26%"}, "mean bond length": {"bar": "missed, with an error in a change of 2.7% among films, against a bar of 2% and 22% for predicting no change", "least_change_taken_as_resolved": "4%"}, "mean coordination number": {"bar": "missed, with an error in a change of 13% (15% among films), against a bar of 10% and 69% for predicting no change", "least_change_taken_as_resolved": "17%"}}}, "known_limit": "In the comparison with measurements, five of nine films with much La or Zr had a calculated κ of 1.6 to 1.8 times the measured one, though two of LaLuO₃ had a third too little. So a rise in κ that comes from adding either may not be real.", "atoms_in_the_cell": {"Hf": 19, "La": 4, "O": 66, "Si": 1, "Zr": 10}, "density_g_per_cm3": 7.624, "youngs_modulus_gpa": 130.126, "mean_coordination": 6.382, "mean_bond_length_angstrom": 2.163, "formation_energy_ev_per_atom": -3.687, "bulk_modulus_gpa": 125.958, "shear_modulus_gpa": 49.0, "failures": [], "structure_from_the_learned_potential": {"cubic_cell_side_angstrom": 10.934, "positions_angstrom": {"Hf": [[9.726, 8.54, 7.146], [0.228, 7.307, 10.515], [3.254, 6.536, 8.973], [2.833, 2.536, 7.536], [5.252, 3.819, 8.957], [3.59, 0.399, 2.802], [2.171, 9.847, 6.247], [0.213, 5.647, 6.539], [5.553, 6.675, 0.547], [7.323, 0.567, 2.734], [8.436, 5.915, 9.022], [5.513, 3.041, 1.738], [8.823, 6.559, 1.513], [2.257, 5.151, 1.138], [7.992, 0.253, 6.052], [10.919, 3.96, 9.791], [9.643, 3.053, 1.822], [4.511, 8.793, 4.365], [5.23, 2.763, 5.123]], "La": [[7.83, 1.819, 9.614], [4.981, 10.782, 8.403], [0.232, 0.389, 8.569], [0.806, 7.886, 3.499]], "O": [[6.304, 3.741, 3.611], [1.715, 4.89, 5.442], [8.936, 4.794, 2.32], [7.457, 6.833, 10.669], [0.669, 10.317, 5.143], [0.905, 2.347, 6.46], [4.937, 4.813, 5.421], [0.199, 9.873, 2.651], [1.533, 5.688, 10.007], [9.486, 2.982, 10.731], [6.604, 8.866, 8.71], [0.863, 3.604, 0.731], [7.22, 4.372, 8.658], [0.711, 6.542, 1.518], [6.937, 6.995, 2.318], [4.603, 6.785, 7.33], [5.446, 0.974, 2.043], [9.376, 7.553, 3.211], [4.998, 5.711, 9.781], [9.798, 2.469, 8.082], [4.997, 9.322, 6.363], [7.92, 9.075, 5.933], [6.369, 7.403, 4.855], [3.409, 4.45, 8.117], [1.385, 2.652, 9.128], [2.646, 8.085, 5.354], [7.603, 2.377, 1.811], [5.395, 8.663, 0.45], [9.522, 1.555, 5.565], [4.087, 6.758, 3.929], [5.973, 3.097, 10.682], [9.971, 4.158, 5.911], [9.766, 5.66, 10.713], [3.521, 10.611, 4.691], [3.386, 9.2, 2.54], [10.264, 5.165, 8.304], [8.131, 6.902, 7.325], [3.422, 8.535, 9.327], [1.91, 6.499, 7.427], [9.39, 10.486, 7.403], [3.839, 2.023, 9.367], [5.086, 2.608, 7.235], [1.777, 1.214, 3.076], [3.226, 2.586, 5.568], [9.665, 8.269, 0.599], [7.877, 9.803, 1.706], [9.611, 0.945, 2.048], [9.885, 7.735, 8.963], [1.202, 9.0, 0.081], [2.662, 0.408, 7.568], [8.705, 10.552, 4.083], [0.667, 0.711, 10.86], [6.355, 0.105, 10.307], [6.659, 1.278, 4.737], [3.469, 3.389, 0.836], [9.039, 10.638, 10.191], [3.234, 0.187, 0.67], [6.067, 9.766, 3.546], [3.388, 6.863, 0.533], [6.951, 0.775, 7.622], [5.153, 5.156, 1.819], [0.755, 9.234, 7.558], [4.038, 2.498, 3.338], [10.856, 2.77, 3.5], [2.293, 4.752, 3.02], [10.576, 7.339, 5.72]], "Si": [[10.239, 2.698, 6.508]], "Zr": [[5.816, 5.699, 3.709], [7.776, 8.634, 3.788], [3.345, 6.075, 5.849], [7.35, 9.419, 10.618], [1.95, 3.131, 4.047], [3.29, 9.042, 0.404], [6.325, 7.887, 6.998], [10.721, 0.637, 3.825], [2.404, 1.954, 10.864], [10.365, 10.282, 0.837]]}}, "structure_relaxed_by_dft": {"cubic_cell_side_angstrom": 10.898, "positions_angstrom": {"Hf": [[9.686, 8.523, 7.115], [0.227, 7.284, 10.462], [3.243, 6.513, 8.939], [2.824, 2.532, 7.505], [5.233, 3.816, 8.927], [3.58, 0.399, 2.796], [2.189, 9.8, 6.25], [0.199, 5.642, 6.509], [5.542, 6.653, 0.56], [7.299, 0.565, 2.725], [8.413, 5.9, 8.983], [5.501, 3.029, 1.726], [8.811, 6.531, 1.504], [2.257, 5.133, 1.137], [7.953, 0.246, 6.031], [10.88, 3.943, 9.756], [9.62, 3.038, 1.819], [4.498, 8.748, 4.342], [5.205, 2.737, 5.102]], "La": [[7.799, 1.814, 9.588], [4.958, 10.751, 8.413], [0.23, 0.382, 8.557], [0.831, 7.854, 3.487]], "O": [[6.297, 3.705, 3.598], [1.694, 4.874, 5.423], [8.886, 4.77, 2.317], [7.437, 6.81, 10.63], [0.687, 10.31, 5.156], [0.9, 2.395, 6.407], [4.913, 4.778, 5.39], [0.192, 9.833, 2.663], [1.535, 5.662, 9.979], [9.447, 2.979, 10.7], [6.615, 8.816, 8.684], [0.855, 3.589, 0.739], [7.206, 4.348, 8.628], [0.689, 6.519, 1.504], [6.913, 6.972, 2.3], [4.594, 6.751, 7.299], [5.433, 0.973, 2.028], [9.353, 7.526, 3.195], [4.984, 5.695, 9.751], [9.781, 2.476, 8.065], [4.946, 9.292, 6.355], [7.883, 9.047, 5.913], [6.343, 7.388, 4.834], [3.392, 4.449, 8.075], [1.393, 2.646, 9.094], [2.638, 8.038, 5.336], [7.578, 2.368, 1.794], [5.382, 8.634, 0.444], [9.473, 1.559, 5.551], [4.083, 6.727, 3.904], [5.965, 3.086, 10.642], [9.884, 4.174, 5.891], [9.74, 5.641, 10.669], [3.5, 10.568, 4.674], [3.364, 9.155, 2.537], [10.246, 5.163, 8.28], [8.106, 6.87, 7.279], [3.427, 8.52, 9.284], [1.891, 6.482, 7.409], [9.36, 10.465, 7.37], [3.844, 2.024, 9.335], [5.066, 2.606, 7.203], [1.766, 1.209, 3.059], [3.215, 2.536, 5.541], [9.626, 8.243, 0.575], [7.873, 9.758, 1.709], [9.576, 0.947, 2.048], [9.832, 7.715, 8.931], [1.194, 8.977, 0.071], [2.64, 0.409, 7.559], [8.682, 10.515, 4.077], [0.662, 0.723, 10.847], [6.348, 0.09, 10.295], [6.626, 1.254, 4.713], [3.463, 3.405, 0.809], [9.028, 10.599, 10.149], [3.233, 0.185, 0.668], [6.042, 9.739, 3.524], [3.383, 6.843, 0.535], [6.916, 0.778, 7.603], [5.127, 5.13, 1.825], [0.752, 9.191, 7.547], [4.014, 2.49, 3.311], [10.815, 2.767, 3.507], [2.276, 4.752, 3.019], [10.545, 7.337, 5.683]], "Si": [[10.186, 2.713, 6.479]], "Zr": [[5.819, 5.66, 3.7], [7.755, 8.602, 3.761], [3.329, 6.038, 5.826], [7.353, 9.358, 10.583], [1.931, 3.122, 4.046], [3.277, 9.011, 0.409], [6.301, 7.862, 6.969], [10.679, 0.634, 3.836], [2.392, 1.951, 10.835], [10.327, 10.244, 0.848]]}}, "run_times": ["melt and quench on the learned potential PET-MAD-S 1.6 (with VASP's single points, to correct its pressure), 6 runs (98 to 103 atoms): 4,898 to 7,955 s each on 4 vCPUs (Intel Xeon).", "r²SCAN+rVV10 relaxation in VASP, 6 runs (98 to 103 atoms): 522 to 1,287 s each on 16 vCPUs (AMD EPYC, Intel Xeon).", "r²SCAN response to a field in VASP, 4 runs (98 to 103 atoms): 1,494 to 4,942 s each on 16 vCPUs (AMD EPYC, Intel Xeon).", "r²SCAN+rVV10 force constants in VASP, 4 runs (98 to 103 atoms): 686 to 1,249 s each on 16 vCPUs (AMD EPYC, Intel Xeon).", "r²SCAN+rVV10 elastic constants in VASP, 6 runs (98 to 103 atoms): 1,291 to 2,009 s each on 16 vCPUs (AMD EPYC, Intel Xeon).", "HSE06 levels in VASP, 4 runs (98 to 103 atoms): 206 to 618 s each on 16 vCPUs (AMD EPYC, Intel Xeon).", "r²SCAN optical spectrum in VASP, 4 runs (98 to 103 atoms): 649 to 1,143 s each on 16 vCPUs (AMD EPYC, Intel Xeon)."]}